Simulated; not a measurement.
{"formula": "ZnF2", "space_group": "P4_2/mnm", "property": "surface energy and band edges", "of": {"face": "(1 0 1)", "termination": "F, with Zn at 0.79 Å beneath it as cut"}, "method": {"name": "r²SCAN on a slab, with HSE06 for the band edges that are marked so", "program": "dft", "known_error": "In our tests on ten faces, ionisation energies were on average 0.4 eV off in HSE06 and 0.8 in r²SCAN, and up to 1.1 and 1.7 too low (MgO), and seven faces' affinities 0.3 and 0.4 eV off on average, and up to 0.9 and 1.2; the surface energy is untested."}, "notes": ["The band edges are the crystal's own, and leave out the face's states in the gap.", "The cut breaks 15.1 Zn–F (2.04 Å) bonds per nm², for the two new faces together.", "The slab is bare and stoichiometric. A learned potential (PET-OMat) chose its cut and starting positions, from which r²SCAN relaxed it, with its middle held. A reconstruction may have been missed.", "The remaining notes are on the crystal's structure and ground state.", "The gap of a halide in r²SCAN is typically 25 to 35% too narrow, by our tests."], "structure": {"cell": {"a": 4.703, "c": 3.127}, "sites": [["Zn", "2a", 0, 0, 0], ["F", "4f", 0.3032, 0.3032, 0]], "relaxed_in": "r²SCAN", "starting_structure": "a measured one from the Crystallography Open Database", "slab": {"atoms": 42, "thickness_A": 18.2, "surface_cell": {"a": 4.7, "b": 5.65, "gamma": 90.0}}}, "values": {"surface_energy_J_per_m2": 0.69, "ionisation_energy_eV": 8.47, "electron_affinity_eV": 4.19, "ionisation_energy_hse06_eV": 9.85, "electron_affinity_hse06_eV": 3.69, "gap_at_face_eV": 3.96, "filled_surface_states_above_valence_top_eV": 0.31, "tensile_surface_stress_averaged_over_directions_N_per_m": 1.2, "outer_atoms_move_out_from_slab_middle_A": {"F": -0.06}}, "ground_state": {"method": "r²SCAN", "program": "dft", "energy_above_hull_meV_per_atom": 0, "magnetic_order": "none"}, "run_times": {"this_property": ["The learned potential PET-OMat, first guess at the structure, which DFT may not use (6 atoms): 10 s on 4 vCPUs (AMD EPYC).", "The learned potential PET-OMat, screening and relaxations of candidate slabs, 3 runs (at most 128 atoms): from 28 s (1 face) to 4.6 min (13 faces) on 16 vCPUs (AMD EPYC), summing to 5.9 min.", "r²SCAN relaxation in a fixed cell, 5 runs (cell with vacuum): from 8 s (30 atoms, 18 k-points, 6 steps) to 18 s (30 atoms, 24 k-points, 5 steps) on 16 vCPUs (AMD EPYC), summing to 60 s.", "r²SCAN relaxation in a fixed cell (18 atoms, 24 k-points, cell with vacuum, 4 steps): 20 s on 4 vCPUs (AMD EPYC).", "r²SCAN single point, 10 runs: from 5 s (6 atoms, 224 k-points) to 39 s (30 atoms, 35 k-points, cell with vacuum) on 4 vCPUs (AMD EPYC), summing to 2.2 min.", "r²SCAN single point, 2 runs (42 atoms, cell with vacuum): 14 s (20 k-points) and 16 s (28 k-points) on 16 vCPUs (AMD EPYC).", "r²SCAN single point with band energies, 3 runs (cell with vacuum): from 23 s (42 atoms, 28 k-points, bands at 28 k-points) to 29 s (30 atoms, 35 k-points, bands at 37 k-points) on 16 vCPUs (AMD EPYC), summing to 80 s.", "r²SCAN single point with band energies, 2 runs (6 atoms, bands at 1 k-point): 4 s (64 k-points) and 5 s (175 k-points) on 4 vCPUs (AMD EPYC).", "HSE06 single point with band energies (6 atoms, 64 k-points, bands at 2 k-points): 8 s on 16 vCPUs (AMD EPYC).", "HSE06 single point, 3 runs (cell with vacuum): from 44 s (18 atoms, 12 k-points) to 99 s (30 atoms, 8 k-points) on 16 vCPUs (AMD EPYC), summing to 3.8 min.", "Together these used 3.6 vCPU-hours.", "These runs were for 3 cuts of its faces together."]}}